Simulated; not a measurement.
{"formula": "KUO3Br", "space_group": "Cmcm", "property": "electric field gradients and quadrupole couplings", "method": {"name": "r²SCAN", "program": "dft", "known_error": "In our tests on 74 crystals, 83 quadrupole couplings of various elements lay typically 10% from the measured ones, and within 25% four times in five, though small ones can be far off."}, "notes": ["The gradients are for atoms at rest. Vzz is the tensor's principal value of largest size. A coupling is the size of eQVzz/h, for the isotope's tabulated quadrupole moment Q (Stone, IAEA, INDC(NDS)-0833, 2021). A site's number counts its element's sites in the structure's order. The gradients are calculated with harder PAW data than usual, which can change the gradients at elements other than U by about a tenth.", "Spin–orbit coupling is left out, which can move the gradients at and beside U. In our tests it moved some heavy elements' by next to nothing, and Bi's in Bi₂Se₃ by over half.", "The remaining notes are on the crystal's structure and ground state.", "Where empty 5f levels set the gap, that in r²SCAN can be far narrower than a hybrid functional's, and we haven't tested it against measurement.", "With spin–orbit coupling a gap in r²SCAN is usually too narrow, so it needn't be nearer the real one than the gap without."], "caution": "Some of these results are doubtful; see the notes after them.", "values": {"sites": {"K": {"Vzz_1e21_V_per_m2": -1.66, "asymmetry": 0.98, "isotope": "39K", "quadrupole_coupling_size_MHz": 2.42, "highest_NQR_line_MHz": 1.39}, "U": {"Vzz_1e21_V_per_m2": 60.6, "asymmetry": 0.89, "Vzz_axis": "along a (towards a neighbouring O)"}, "O1": {"Vzz_1e21_V_per_m2": -3.68, "asymmetry": 0.17, "isotope": "17O", "quadrupole_coupling_size_MHz": 2.28, "highest_NQR_line_MHz": 0.679}, "O2": {"Vzz_1e21_V_per_m2": 1.31, "asymmetry": 0.16, "isotope": "17O", "quadrupole_coupling_size_MHz": 0.809, "highest_NQR_line_MHz": 0.241}, "Br": {"Vzz_1e21_V_per_m2": -11.4, "asymmetry": 0.06, "isotope": "79Br", "quadrupole_coupling_size_MHz": 85.0, "highest_NQR_line_MHz": 42.5}}}, "structure": {"cell": {"a": 6.942, "b": 17.981, "c": 4.147}, "sites": [["K", "4c", 0, 0.134, 0.25], ["U", "4c", 0, 0.4149, 0.25], ["O", "4c", 0, 0.5417, 0.25], ["O", "8g", 0.2383, 0.9102, 0.25], ["Br", "4c", 0, 0.7143, 0.25]], "relaxed_in": "r²SCAN", "starting_structure": "a calculated one, made by putting other elements into a structure from the Materials Project or the Crystallography Open Database and relaxing it with the learned potential PET-OMat"}, "ground_state": {"method": "r²SCAN", "program": "dft", "energy_above_hull_meV_per_atom": 0, "magnetic_order": "none"}, "notes_on_the_results": {"notes": ["Where the asymmetry is near 1, Vzz's sign and axis say little.", "The remaining notes are on the crystal's structure and ground state.", "The crystal's relaxation moved far from the starting structure.", "The crystal's relaxation began in space group P2_1/m with 12 atoms in the primitive cell, and ended within 0.03 Å of the higher symmetry of space group Cmcm."]}, "run_times": {"this_property": ["r²SCAN single point with electric field gradients (12 atoms, 144 k-points, 800 eV cutoff): 63 s on 4 vCPUs (AMD EPYC)."]}}